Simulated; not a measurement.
{"formula": "Ca2Pt7GaSi3", "space_group": "I-4m2", "property": "Bader charges", "method": {"name": "r²SCAN, with Bader's analysis of the density", "program": "our DFT code", "known_error": "In our tests on over 100 crystals, our DFT code's and VASP's mean charges of an element differed by 0.01 e in the median, and by about 0.3 e at most, in perchlorates, where our DFT code's match a calculation with all the electrons."}, "notes": ["Sites are numbered by element in the order of the structure's list, and are given only where an element's atoms differ by 0.05 e or more.", "A Bader charge is not an oxidation state: in a salt it's usually smaller, and in an alloy it also counts how the atoms share the space.", "Our own script averages the atoms' charges, and gives any maximum of the density on a bond between two like atoms of a non-metal or metalloid to those atoms.", "Electrons between the atoms, as in an electride, count as an atom's unless the density has a maximum there.", "The values leave out spin–orbit coupling."], "structure": {"cell": {"a": 4.021, "c": 27.582}, "sites": [["Ca", "4e", 0, 0, 0.3369], ["Pt", "2a", 0, 0, 0], ["Pt", "4e", 0, 0, 0.2059], ["Pt", "4f", 0, 0.5, 0.0721], ["Pt", "4f", 0, 0.5, 0.572], ["Ga", "2b", 0, 0, 0.5], ["Si", "2c", 0, 0.5, 0.25], ["Si", "4e", 0, 0, 0.1198]], "relaxed_in": "r²SCAN", "starting_structure": "a calculated one, made by putting other elements into a structure from the Materials Project or the Crystallography Open Database and relaxing it with the learned potential PET-OMat"}, "values": {"mean_charges_e": {"Ca": 1.44, "Pt": -1.08, "Ga": 0.9, "Si": 1.27}, "charges_of_unlike_sites_e": {"Pt1": -0.45, "Pt2": -1.78, "Pt3": -0.89, "Pt4": -0.9, "Si1": 1.21, "Si2": 1.3}, "mean_basin_volumes_Å3": {"Ca": 12.3, "Pt": 22.1, "Ga": 11.3, "Si": 10.7}}, "ground_state": {"method": "r²SCAN", "program": "our DFT code", "energy_above_hull_meV_per_atom": 63, "magnetic_order": "none"}, "run_times": {"this_property": ["Our DFT code, r²SCAN single point with Bader charges (13 atoms, 400 k-points): 60 s on 4 vCPUs (AMD EPYC)."]}}